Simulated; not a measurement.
{"formula": "CsHg2VCl8", "space_group": "P-1", "property": "magnetic ground state among collinear orders", "method": {"name": "r²SCAN+rVV10", "program": "dft", "known_error": "On insulators without a U in our tests, it told rightly whether a magnet has a net moment or is an antiferromagnet in 124 of 135, missed measured ordered moments by 0.4 μB on average, and gave an order to 9 of 22 that really have none. Its competing phases and elements may have used any of our builds. Put on one zero, their energies agreed within 0.13 meV per atom in nine of ten, but about one magnetic run in fifty ended in another state."}, "notes": ["The moments are spins alone, and a site's is that within a sphere whose radius is about 0.4 of its atom's shortest bond.", "The values with spin–orbit coupling rest on a further run, with no atom moved and the spins started along c. All the others leave it out.", "Without a U, the gap in r²SCAN+rVV10 of a compound with moments on an open d shell can be several times too narrow."], "caution": "Some of these results are doubtful; see the notes after them.", "structure": {"cell": {"a": 6.389, "b": 6.755, "c": 8.061, "alpha": 79.4, "beta": 83.34, "gamma": 86.97}, "sites": [["Cs", "1a", 0, 0, 0], ["Hg", "2i", 0.5018, 0.5318, 0.2354], ["V", "1g", 0, 0.5, 0.5], ["Cl", "2i", 0.0736, 0.5455, 0.7735], ["Cl", "2i", 0.1825, 0.7896, 0.3773], ["Cl", "2i", 0.3246, 0.2948, 0.4769], ["Cl", "2i", 0.4724, 0.2347, 1.0358]], "relaxed_in": "r²SCAN+rVV10", "starting_structure": "a calculated one from the Alexandria database"}, "values": {"magnetic_order": "antiferromagnetic", "kind_of_order_is_decided_in_this_method": true, "net_moment_μB_per_formula_unit": 0.0, "site_moments_μB": {"V": [1.69, -1.69]}, "with_spin_orbit": {"sizes_of_spin_moments_μB": {"V": 1.69}}, "without_it_on_the_same_k_points": {"sizes_of_spin_moments_μB": {"V": 1.69}}, "list_of_orders": [{"order": "the ground state's order (spins opposed in all of the V–V pairs at 6.39 Å, none at 6.76 Å and all at 8.06 Å)", "energy_meV_per_magnetic_atom": -5.3}, {"order": "spins opposed in all of the V–V pairs at 6.39 Å, none at 6.76 Å and none at 8.06 Å", "energy_meV_per_magnetic_atom": -5.3}, {"order": "spins opposed in all of the V–V pairs at 6.39 Å, all at 6.76 Å and all at 8.06 Å", "energy_meV_per_magnetic_atom": -5.1}, {"order": "spins opposed in all of the V–V pairs at 6.39 Å, all at 6.76 Å and none at 8.06 Å", "energy_meV_per_magnetic_atom": -5.1}, {"order": "parallel spins", "energy_meV_per_magnetic_atom": 0}]}, "ground_state": {"method": "r²SCAN+rVV10", "program": "dft", "energy_above_hull_meV_per_atom": 39}, "notes_on_the_results": {"notes": ["By their coarse meshes of k-points, the list's energies can be several meV off.", "The crystal's relaxation moved far from the starting structure.", "Spins are opposed in all of the V–V pairs at 6.39 Å and in none at 6.76 Å. The spins form alternating (101) layers, 5.2 Å apart. With its spins parallel, the net moment is 2.00 μB per formula unit, which counts the spin outside the spheres too.", "This is the lowest state found from 13 collinear starts. The list's distances and energies, per V, are from rougher runs with fewer k-points, on the structure relaxed from parallel spins. With the full k-points, and relaxed only where that promised a gain, this state lies 5.3 meV per V below parallel spins. Relaxing this order promised next to no gain, so its structure is the one to which the parallel start relaxed. The list leaves out further states, from 0.0 up."]}}